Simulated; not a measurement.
{"formula": "ZrS3", "space_group": "P2_1/m", "property": "large polarons", "method": {"name": "r²SCAN+rVV10, by Fröhlich's model and Feynman's solution of it, from the band masses, the Born charges and the vibrations at Γ, with the response to a field in r²SCAN", "program": "dft", "known_error": "In our tests on six simple semiconductors and halides, the electrons' coupling lay within 20% of the value that follows from measurements in five (listed by Devreese, arXiv:cond-mat/0004497) and was half of it in CuCl (whose measured phonon we took from memory), and holes, edges of d or f bands and compounds of Pb, Bi or Po weren't tested."}, "notes": ["Masses are in electron masses, at the polar phonons' energy from each band edge, and α is the Fröhlich coupling. The model leaves out short-range forces, which can trap a carrier whatever its α.", "Here k is in the reciprocal vectors of the cell that is given.", "The remaining notes are on the crystal's structure and ground state.", "The gap in r²SCAN+rVV10 is typically 20 to 30% too narrow, by our tests."], "caution": "Some of these results are doubtful; see the notes after them.", "structure": {"cell": {"a": 5.147, "b": 3.637, "c": 9.014, "beta": 97.38}, "sites": [["Zr", "2e", 0.2153, 0.25, 0.3453], ["S", "2e", 0.0274, 0.25, 0.8284], ["S", "2e", 0.626, 0.25, 0.8316], ["S", "2e", 0.7375, 0.25, 0.4456]], "relaxed_in": "r²SCAN+rVV10", "starting_structure": "a calculated one from the Materials Project"}, "values": {"electron_frohlich_coupling": 0.72, "electron_polaron_binding_meV": 28, "electron_polaron_mass_m_e": 0.97, "hole_frohlich_coupling": 0.694, "hole_polaron_binding_meV": 27, "hole_polaron_mass_m_e": 0.91, "mean_longitudinal_polar_phonon_meV": 39}, "ground_state": {"method": "r²SCAN+rVV10", "program": "dft", "energy_above_hull_meV_per_atom": 0, "magnetic_order": "none"}, "notes_on_the_results": {"notes": ["ε∞ is 6.98 and ε₀ is 10.2, and 1/ε∞ − 1/ε₀, as a mean over directions, is 0.0407. The longitudinal polar modes that screen most lie between 33 and 44 meV.", "Electrons, at the zone-boundary point k = (0, 0, 0.5): the conductivity mass is 0.80, and α uses ⟨√m⟩² = 1.0. Summed over the polar modes, α is 0.72, and with a mean phonon of 39 meV the length √(ħ/2mω) is 9.8 Å. The polaron is bound by 28.0 meV, and its mass is 0.97. With the band's anisotropy, the coupling is taken to add to the polaron's mass as α = 1.04 would in a round band. By direction and band, the masses run from about 0.38 to 4.8 or more, so one mass stands for them only roughly.", "Holes, at a point near k = (0.22, 0, −0.02): the conductivity mass is 0.76, and α uses ⟨√m⟩² = 0.95. Summed over the polar modes, α is 0.69, and with a mean phonon of 39 meV the length √(ħ/2mω) is 10.2 Å. The polaron is bound by 26.9 meV, and its mass is 0.91. With the band's anisotropy, the coupling is taken to add to the polaron's mass as α = 1.01 would in a round band. By direction and band, the masses run from about 0.34 to 2.7 or more, so one mass stands for them only roughly.", "With so narrow a calculated gap, ε∞ and a light band's mass can be far off, and the polarons' values with them."]}, "run_times": {"this_property": ["r²SCAN+rVV10 finite-difference Γ-point phonons with their ground state (8 atoms, 96 k-points): 3.0 min on 16 vCPUs (AMD EPYC).", "r²SCAN DFPT permittivity and Born charges with their ground state (8 atoms, 96 k-points, 640-point k-mesh for the field's response in a reduced basis): 3.6 min on 16 vCPUs (Intel Xeon).", "r²SCAN+rVV10 single point with band energies, 2 runs (8 atoms, 60 k-points): 4 s (bands at 105 k-points) and 7 s (bands at 196 k-points) on 16 vCPUs.", "Together these used 1.8 vCPU-hours."]}}